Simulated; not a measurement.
{"property": "binding of a point defect to a dislocation", "host": "GaP", "host_structure": "zinc-blende", "dislocation": "30° Shockley partial", "burgers_vector": "1/6⟨112⟩, 2.23 Å long", "line": "⟨110⟩", "glide_plane": "{111}", "core": "Ga core", "form": "glide set, with its core atoms paired along the line", "defect": "Ga in place of P", "series": ["Substitutes for P, and its vacancy, at the 30° Shockley partial (Ga core) in GaP, by defect", "Ga in place of P at the dislocations of GaP, by dislocation"], "definition": "The defect's energy in the perfect crystal less that at its best place found at the core, each over the same cell without it, so that a positive value means attraction. The defect is defined by the atoms added and removed, and may take any shape. The main value has the Fermi level at the middle of each method's own gap, and on each side the charge that HSE06 makes stable there, among those found. The cores' own bands keep their filling.", "cell": "A periodic cell of 576 atoms, 15.4 Å long along the line, has two straight dislocations of opposite sign, joined by a ribbon of intrinsic stacking fault. Each lies 19 Å from the nearest other, and the cell was strained to cancel its mean stress, except along the line. The two cores are chemically unlike, and can carry opposite charges, which shifts each one's electrostatic potential. One dislocation takes the defect.", "method": "Plane-wave PAW DFT in our DFT code, at 0 K, with no vibrations or spin–orbit coupling. Every run has a cutoff of 330 eV (the middle of its fade, and below the program's default for many elements) and Gaussian smearing of 0.01 eV. r²SCAN relaxed the structures, at its own lattice. The values in HSE06 and a dielectric-dependent r²SCAN hybrid (10.7% exact exchange, which is 1/ε∞ in r²SCAN) are single points on those. Each supercell's energy follows our DFT code's search for lower electronic states, magnetic ones included. The reference is a perfect supercell of 576 atoms with the same length along the line. Forces are under 0.02 eV/Å, at the k-point (¼, ¼, ¼). Charged cells have Kumagai and Oba's correction, with r²SCAN's static permittivity (a mean of 11.4), and the two cells are aligned by the potential at the atoms farthest from the cores. A charge counts only where our own test finds its carriers bound to the defect, and not spread through the cell or along a core. A carrier that only a hybrid's own relaxation would trap is missed.", "search": "At the core the learned potential PET-MAD made 68 relaxations, from unlike sites and from random leaps. At each charge of the main search another learned potential relaxed 48 starts. DFT relaxed 29 structures: the lowest of those and some sites picked for their strain or bonding, and at other charges its own lowest and some with a bond opened. The perfect crystal was searched likewise, with 15 in DFT.", "known_errors": "This kind of calculation missed its small check against measurements. In Si, r²SCAN binds neutral O 44% and neutral B 90% more strongly than measured, and neutral Au 53% more weakly, though measurements average over sites. A weaker check of sites, mostly against images of nitride alloys, passed with 9 of 10: in eight cases in GaN, AlN and diamond (four from one experiment) r²SCAN puts the solute on the observed side of the core, as its size alone would, and in GaN it picks the dislocation that gathers more Al, but not the one that gathers more Mg. Binding energies in other hosts, and the charge levels, are unchecked. In 15 repeats, a cell with 1.8 times the atoms changed r²SCAN's binding by 0.025 eV (3%) on average, and by up to 0.08 eV (20%) for a charged dopant in GaAs. In 5, a longer line changed it by 0.016 eV (1%) on average. In 29 random cases, two searches from different seeds, one twice as wide and neither with exchanges of atoms, gave main values within 0.05 eV in 25. For a vacancy and an interstitial in SiC they differed by 0.6 and 0.7 eV (19 and 66%). In 6 cases the energy at some charge differed by over 0.1 eV, so the other charges and the levels are less sure. On 67 bindings in 14 semiconductors, r²SCAN in VASP differed by 0.024 eV (2%) on average, and at most by 0.18 eV (43%), for Cu in InP. That leaves out five in which VASP ended in another spin state, and those in which it gave no value. In 58 tests of r²SCAN, PBEsol and RPBE on small cells, these settings gave forces within 0.5% of those at 600 eV with the default cores.", "charge": {"at_the_core": 0, "in_the_perfect_crystal": -1}, "binding_energy_eV": {"r²SCAN": 0.84, "HSE06": 1.04, "dielectric-dependent r²SCAN hybrid": 0.9}, "by_charge": {"+2": {"r²SCAN at the core": "4 Ga at 2.39–2.48 Å, 0.0 μB, but not stable while the clean core is neutral, so the core itself may hold these carriers", "r²SCAN in the perfect crystal": "4 Ga at 2.39–2.72 Å, 0.0 μB, and metastable, as freeing carriers to a band gains 0.25 eV"}, "+1": {"r²SCAN at the core": "4 Ga at 2.38–2.55 Å, 1.0 μB, but not stable while the clean core is neutral, so the core itself may hold these carriers", "r²SCAN in the perfect crystal": "4 Ga at 2.51–2.52 Å, 3.0 μB"}, "0": {"r²SCAN at the core": "4 Ga at 2.34–2.56 Å, 0.0 μB", "r²SCAN in the perfect crystal": "4 Ga at 2.35–2.57 Å, 0.0 μB", "binding_eV": {"r²SCAN": 1.29, "HSE06": 1.43}}, "−1": {"r²SCAN at the core": "4 Ga at 2.42–2.49 Å, 1.0 μB", "r²SCAN in the perfect crystal": "4 Ga at 2.36–2.50 Å, 1.0 μB", "binding_eV": {"r²SCAN": 0.58, "HSE06": 0.62}}, "−2": {"r²SCAN at the core": "4 Ga at 2.34–2.40 Å, 0.0 μB", "r²SCAN in the perfect crystal": "4 Ga at 2.33–2.34 Å, 0.0 μB"}}, "charge_levels": {"about": "Transitions between the charges that count, in eV above the perfect crystal's valence edge, so with no shallow, hydrogen-like ones. HSE06 has only the charges that r²SCAN makes stable, or nearly so, in or near its gap, at the core or in the crystal. The core's are given only within the window in which the clean core stays neutral, as judged by the clean array's bands and by opening a bond to trap two carriers.", "r²SCAN": {"crystal's_gap": 1.85, "in_the_perfect_crystal": {"0/−1": 0.47, "−1/−2": 0.95}, "window": [0.42, 1.47], "at_the_core": {"0/−1": 1.18, "−1/−2": 1.2}, "binding_eV_with_the_Fermi_level_at_the_window's_ends": [1.29]}, "HSE06": {"crystal's_gap": 2.23, "in_the_perfect_crystal": {"+1/0": 0.59, "0/−1": 0.73, "−1/−2": 1.22}, "window": [0.71, 1.96], "at_the_core": {"0/−2": 1.51}, "binding_eV_with_the_Fermi_level_at_the_window's_ends": [1.43]}}, "by_place": {"about": "r²SCAN's binding at each unlike place that it relaxed, with the charge 0 there and in the perfect crystal.", "columns": ["x from the core's middle (Å)", "y", "the clean site's volume (% over the crystal's)", "nearest atoms", "binding (eV)"], "rows": [[2.0, -0.3, 0.2, "4 Ga at 2.34–2.56 Å", 1.29], [-1.8, -0.3, -0.6, "4 Ga at 2.34–2.55 Å", 1.16], [2.0, -0.3, 8.5, "4 Ga at 2.42–2.52 Å", 1.11], [-0.4, -3.1, 4.5, "4 Ga at 2.42–2.63 Å", 0.81], [-0.9, 6.2, -2.5, "4 Ga at 2.35–2.53 Å", 0.17], [8.4, -9.7, 0.0, "4 Ga at 2.40–2.47 Å", 0.05, "between the dislocations"]]}, "structures_in_r²SCAN": {"about": "Of the main states. Atoms are given in Å from the guest, with z along the line, and at the core y normal to {111}. The crystal's nearest neighbours are 2.36 Å apart. A Löwdin charge depends on its basis, and suits only a comparison of the two places.", "clean_core": {"period_ang": 7.71, "in_7.71_ang_of_line": {"rings_of_3_4_5_or_7_atoms": {"5": 3}, "atoms_without_their_four_usual_neighbours": {"Ga bonded to 1 Ga and 3 P": 2}}, "shortest_and_longest_bonds_ang": {"Ga–P": [2.32, 2.46], "Ga–Ga": [2.48, 2.48]}, "least_and_greatest_bond_angle_deg": [88, 128]}, "at_the_core": {"ang_from_the_core's_middle": 2.0, "side": "level with its middle", "clean_site's_Voronoi_volume_percent_over_the_crystal's": 0.2, "clean_site's_neighbours": {"Ga": 4}, "nearest_atoms": "4 Ga at 2.34–2.56 Å", "ang_off_its_site": 0.37, "host_atoms_that_moved_over_0.3_bonds": 0, "Lowdin_charge_e": -0.27, "moment_added_to_the_cell_muB": 0.0, "atoms": ["Ga 0.00 0.00 0.00", "Ga -1.99 1.13 0.54", "Ga 1.36 0.87 -1.73", "Ga -0.29 -2.35 -0.18", "Ga 0.93 0.98 2.18", "Ga -1.72 0.99 -2.38", "P 0.08 0.06 -3.61", "P 0.87 -3.10 1.81", "P 1.39 3.24 -1.43", "P 3.19 0.08 2.10", "P 0.91 -3.17 -2.04", "P 3.50 0.01 -1.78", "P -1.95 3.41 0.78", "P -2.54 -3.11 -0.49", "Ga 0.29 4.07 0.53", "P -3.96 0.07 1.12", "P -0.08 0.11 4.15"]}, "in_the_perfect_crystal": {"nearest_atoms": "4 Ga at 2.36–2.50 Å", "ang_off_its_site": 0.07, "host_atoms_that_moved_over_0.3_bonds": 0, "Lowdin_charge_e": -0.25, "moment_added_to_the_cell_muB": 1.0, "guest's_Hirshfeld_moment_muB": 0.23, "charge_correction_eV": 0.07, "atoms": ["Ga 0.00 0.00 0.00", "Ga 2.20 0.84 -0.11", "Ga -0.07 -2.36 -0.12", "Ga -1.20 0.85 1.85", "Ga -1.19 0.83 -2.04", "P 1.06 -3.14 1.84", "P -0.06 0.04 3.79", "P 3.32 0.04 1.85", "P 2.24 3.21 -0.05", "P 3.36 0.03 -2.00", "P -0.02 0.01 -3.91", "P -2.28 -3.18 -0.06", "P 1.09 -3.18 -2.01", "P -3.42 0.03 1.91", "P -1.17 3.21 1.91", "P -1.14 3.19 -1.97", "P -3.40 0.01 -1.97"]}}, "run_times": ["r²SCAN relaxation of the host alone in the dipole's cell, with a search for lower electronic states, in our DFT code (576 atoms): 46 s on one H200.", "a search of a defect's sites and shapes, with the learned potential PET-MAD, 2 runs (576 atoms): 183 to 192 s each on 16 vCPUs (Intel Xeon).", "r²SCAN relaxation of the defect in the dipole's cell, with a search for lower electronic states, in our DFT code, 29 runs (576 atoms): 44 to 183 s each on one H100.", "relaxations with a learned potential, and not DFT, 10 runs (576 atoms): 4 to 12 s each on one shared H100.", "r²SCAN relaxation of the host after the guest has left, in the dipole's cell, with a search for lower electronic states, in our DFT code (576 atoms): 65 s on one H100.", "HSE06 single point of the defect in the dipole's cell, with a search for lower electronic states, in our DFT code, 5 runs (576 atoms): 88 to 98 s each on one H100.", "HSE06 single point of the host alone in the dipole's cell, with a search for lower electronic states, in our DFT code (576 atoms): 86 s on one H100.", "r²SCAN relaxation of carriers that the clean core traps, in the dipole's cell, with a search for lower electronic states, in our DFT code, 2 runs (576 atoms): 43 to 76 s each on one H100.", "HSE06 single point of carriers that the clean core traps, in the dipole's cell, with a search for lower electronic states, in our DFT code (576 atoms): 87 s on one H100.", "dielectric-dependent r²SCAN hybrid single point of the defect in the dipole's cell, with a search for lower electronic states, in our DFT code (576 atoms): 120 s on one H100.", "dielectric-dependent r²SCAN hybrid single point of the host alone in the dipole's cell, with a search for lower electronic states, in our DFT code (576 atoms): 116 s on one H200.", "r²SCAN relaxation of the host alone in the perfect supercell, with a search for lower electronic states, in our DFT code (576 atoms): 35 s on one H200.", "r²SCAN relaxation of the defect in the perfect supercell, with a search for lower electronic states, in our DFT code, 15 runs (576 atoms): 43 to 375 s each on one H100.", "HSE06 single point of the defect in the perfect supercell, with a search for lower electronic states, in our DFT code, 5 runs (576 atoms): 95 to 954 s each on one H100.", "HSE06 single point of the host alone in the perfect supercell, with a search for lower electronic states, in our DFT code (576 atoms): 79 s on one H200.", "dielectric-dependent r²SCAN hybrid single point of the defect in the perfect supercell, with a search for lower electronic states, in our DFT code (576 atoms): 128 s on one H100.", "dielectric-dependent r²SCAN hybrid single point of the host alone in the perfect supercell, with a search for lower electronic states, in our DFT code (576 atoms): 112 s on one H200."]}